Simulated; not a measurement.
{"formula": "Cu3NbS4", "space_group": "P-43m", "property": "point defect", "of": {"defect": "Nb vacancy"}, "method": {"name": "r²SCAN supercell at one k-point, searched from several starting structures in PBEsol, corrected for its size, and set against HSE06's band edges", "program": "VASP 6.6.1, with our DFT code for the band edges and the permittivity, and pydefect 0.10.1 for the correction", "known_error": "This sort of defect wasn't checked systematically, but donors' levels deeper than 0.1 eV were 0.4 eV from measured ones on average, and anion vacancies' 0.6 eV; formation energies were 0.5 eV off for Schottky and Frenkel pairs, nearly all in halides, and a like calculation of neutral oxygen vacancies was 0.8 eV off."}, "notes": ["At a charge of −3 or above, the vacancy's holes can bond the anions around it in many ways. So further starting structures brought those anions together, or moved one towards the empty site. The most promising new structures, if any, were also relaxed in r²SCAN, and count where it finds them clearly lower. A still lower one isn't ruled out.", "The remaining notes are on the crystal's structure and ground state.", "r²SCAN puts Cu's and Ag's filled d levels too high, so such a compound's gap is typically 0.6 to 1.1 eV too narrow, and can close."], "caution": "Some of these results are doubtful; see the notes after them.", "structure": {"cell": {"a": 5.485}, "sites": [["Cu", "3c", 0, 0.5, 0.5], ["Nb", "1b", 0.5, 0.5, 0.5], ["S", "4e", 0.2568, 0.2568, 0.2568]], "relaxed_in": "r²SCAN", "starting_structure": "a measured one from the Crystallography Open Database"}, "values": {"host_band_gap_eV": 2.63, "stable_charges": null, "transition_levels": [{"charges": "+1/0", "above_valence_band_eV": null, "below_conduction_band_eV": null}, {"charges": "0/-1", "above_valence_band_eV": null, "below_conduction_band_eV": null}, {"charges": "-1/-2", "above_valence_band_eV": null, "below_conduction_band_eV": null}], "formation_energy_with_fermi_level_at_valence_band_top_eV": {"+1": null, "0": null, "-1": null, "-2": null, "-3": null, "-4": 11.13}, "formation_energy_with_fermi_level_in_mid_gap_eV": null, "growth_for_these_energies": {"favours_the_defect": "most", "chemical_potentials_from_elements_at_0_K_eV": {"Nb": -3.96}, "in_equilibrium_with": ["elemental S", "solid CuS from our own calculations"]}, "opposite_growth": {"chemical_potentials_from_elements_at_0_K_eV": {"Nb": -2.32}, "in_equilibrium_with": ["elemental Cu", "solid Cu₂Nb₃S₆ from our own calculations"], "adds_to_formation_energy_eV": 1.64}, "unpaired_electrons": {"+1": 0, "0": 1, "-1": null, "-2": null}}, "ground_state": {"method": "r²SCAN", "program": "our DFT code", "energy_above_hull_meV_per_atom": 0, "magnetic_order": "none"}, "notes_on_the_results": {"notes": ["Charges from +1 to −5 were calculated, in a supercell of 48 atoms whose images lie 9.5 Å apart. There, at one mean-value k-point, away from Γ, VASP relaxed 38 defect structures with PBEsol, and then, with r²SCAN, the best at each charge that the defect held. A relaxation stops, often at its first step in the second functional, once it is predicted to gain under 4 meV more in the first or 8 meV in the second, and that gain is counted. One that runs out of steps may have up to 50 meV left. The size correction (after Kumagai and Oba) uses a static permittivity of 6.4.", "Aligned by the mean electrostatic potential, HSE06's valence-band top lies 0.63 eV below r²SCAN's, and its conduction-band bottom 0.17 eV above r²SCAN's, whose gap is 1.83 eV with the supercell's settings. Unless it is said below, a deep level stays put while those edges move, so its depth changes by that edge's shift.", "At a charge of −2, with three unpaired electrons, its 4 nearest S (at first 2.31 Å away) move about 0.05 Å inwards, and its 6 nearest Cu (at first 2.74 Å away) move about 0.2 Å inwards. At a charge of −1, with two unpaired electrons and 80% of the atoms' spin on three S and three Cu, its 4 nearest S (at first 2.31 Å away) move about 0.1 Å inwards, and its 6 nearest Cu (at first 2.74 Å away) move about 0.2 Å inwards. At a charge of 0, with one unpaired electron and 47% of the atoms' spin on one S and one Cu, its 4 nearest S (at first 2.31 Å away) move about 0.15 Å inwards, and its 6 nearest Cu (at first 2.74 Å away) move about 0.2 Å inwards. At a charge of +1, its 4 nearest S (at first 2.31 Å away) move about 0.15 Å inwards, and its 6 nearest Cu (at first 2.74 Å away) move about 0.2 Å inwards.", "This method gives each carrier all of its band edge's move from r²SCAN to HSE06, or none of it, though a carrier may really take a part. Carriers that several atoms near the defect share are given none, which may leave the calculated state too low at a charge of +1, 0 and −1. So the energy at a charge of +1, 0 or −1 turns on that, and isn't settled. That leaves the list of stable charges, the formation energy in mid-gap and the levels (+1/0), (0/−1) and (−1/−2) unsettled.", "With the Fermi level at the conduction-band bottom, Cu on Nb's site and a distant vacancy of Cu together seem to cost less, so there this vacancy may turn into such a pair.", "These numbers aren't settled, and are only for information. The charges that came out stable are +1, 0, −1 and −2.", "With the Fermi level at the valence-band top, the formation energy is 14.95 eV at a charge of −5. By these runs that charge is never stable, and in a larger cell the defect may not keep it.", "With the Fermi level near enough to the conduction-band bottom its energy is below zero, so it would form until it had pushed the Fermi level back.", "The size correction reaches 5.0 eV, so the energy at a charge of −2, −3 and −4 is less sure. Each charge's spin was chosen at a k-point that splits degenerate levels, and in PBEsol unless another came close there, so a higher one may be the true one. HSE06 often makes so wide a gap too narrow, by a few tenths of an eV or, in the widest, by over 2 eV, so levels may lie further from one edge or both than is given, and one just inside the true gap may be missed. The edges' error also passes into the formation energies of charged states, and of those with a shallow or localised carrier.", "Separate calculations, on this crystal or similar ones, suggest that, at a charge of −1, −2 or −3, the vacancy may have a lower structure than this search found, in which an atom of another element has left its own site for the empty one. So the values that this is estimated to change most aren't given, and others may be off by some tenths of an eV. The other values and notes are for the structures that were found, which may persist behind a barrier that wasn't calculated."]}, "run_times": {"this_property": ["Our DFT code, r²SCAN single point (8 atoms, 54 k-points): 7 s on 4 vCPUs (AMD EPYC).", "Our DFT code, HSE06 single point with band energies (8 atoms, 54 k-points, bands at 5 k-points): 41 s on 16 vCPUs (AMD EPYC).", "Our DFT code, r²SCAN single point with band energies (8 atoms, 108 k-points, bands at 4 k-points): 8 s on 4 vCPUs (AMD EPYC).", "Our DFT code, r²SCAN DFPT Γ-point phonons, permittivity and Born charges with their ground state (8 atoms, 5×5×5 k-mesh, further k-points of its own for the field's response): 19 s on 16 vCPUs (AMD EPYC).", "pydefect, finite-size charge corrections, 50 runs: 2 to 3 s each on 4 vCPUs, summing to 2.1 min.", "Its runs, timed or not, include those on the perfect crystal, and any on an element, but not those behind its hull of competing phases."]}}